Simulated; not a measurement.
{"formula": "RbSb2S4", "space_group": "P-1", "property": "orbital make-up of the electronic states", "method": {"name": "r²SCAN+rVV10, with Löwdin's projections of the states", "program": "our DFT code", "known_error": "In our tests on 61 crystals, our DFT code and VASP agreed within 0.05 eV on a centre and 1 point on a share nine times in ten, but another choice of orbitals often changes a share by 10 to 60% of itself, and typically moves a centre by 0.1 eV, or by 0.3 for an early metal's d and 0.7 for a metal's p."}, "notes": ["Our DFT code projects the states on free atoms' orbitals, made orthogonal by Löwdin's method, and our own script averages over energy, so counts and shares are approximate.", "A shell's centre is the mean energy of the middle 80% of its filled states, over all its element's atoms, and its marks are the means around their 10% and 90% points. Its count includes its share of the bonds, so a formally empty shell has one too.", "Energies are from the valence-band top, and states are counted down to −17 eV. A shell may have gaps between its marks, so its centre is a mean and needn't be a level. Weight in a distant band can pull a mark far out, and the centre too.", "The shares of the highest filled and the lowest empty state are means over any states that are degenerate with them. Those within 0.3 eV can differ, since a flatter band nearby can outweigh that state.", "The rest of the states lies in shells that aren't named, such as most elements' outer s, or in no orbital, as between the atoms. Most metals' empty p shells aren't projected on, so their neighbours' counts and shares take in part of that weight.", "These states are calculated without spin–orbit coupling, which would split Rb 4p and Sb 5p.", "The remaining notes are on the crystal's structure and ground state.", "The gap in r²SCAN+rVV10 is typically 20 to 30% too narrow, by our tests."], "values": {"filled_shells": {"Rb 4p": {"electrons_per_atom": 6.0, "centre_eV": -10.71, "lower_mark_eV": -10.9, "upper_mark_eV": -10.6}, "Sb 5s": {"electrons_per_atom": 1.8, "centre_eV": -8.46, "lower_mark_eV": -13.8, "upper_mark_eV": -1.5}, "Sb 5p": {"electrons_per_atom": 2.5, "centre_eV": null, "lower_mark_eV": null, "upper_mark_eV": -1.6}, "S 3p": {"electrons_per_atom": 4.6, "centre_eV": -2.71, "lower_mark_eV": -6.1, "upper_mark_eV": -0.7}}, "shares_within_0.3_eV_of_the_valence_band_top_percent": {"S 3p": 78, "Sb 5s": 11, "Sb 5p": 8, "the rest": 3}, "shares_within_0.3_eV_of_the_conduction_band_bottom_percent": {"Sb 5p": 42, "S 3p": 37, "Sb 5s": 8, "the rest": 12}, "shares_of_the_highest_filled_state_percent": {"S 3p": 80, "Sb 5s": 11, "Sb 5p": 6, "the rest": 4}, "shares_of_the_lowest_empty_state_percent": {"Sb 5p": 41, "S 3p": 38, "Sb 5s": 9, "the rest": 12}}, "structure": {"cell": {"a": 6.267, "b": 6.727, "c": 9.362, "alpha": 81.13, "beta": 87.52, "gamma": 75.16}, "sites": [["Rb", "2i", 0.1795, 0.1718, 0.0675], ["Sb", "2i", 0.1619, 0.1829, 0.5519], ["Sb", "2i", 0.4282, 0.5968, 0.6768], ["S", "2i", 0.088, 0.4817, 0.7215], ["S", "2i", 0.2114, 0.8484, 0.3978], ["S", "2i", 0.3132, 0.9295, 0.7734], ["S", "2i", 0.3993, 0.5783, 0.0763]], "relaxed_in": "r²SCAN+rVV10", "starting_structure": "a calculated one from the Open Quantum Materials Database"}, "ground_state": {"method": "r²SCAN+rVV10", "program": "our DFT code", "energy_above_hull_meV_per_atom": 0, "magnetic_order": "none"}, "notes_on_the_results": {"notes": ["Part of Sb 5p lies far down, among the s bands, which pull its lower mark down to −12.2 eV, and can pull its centre too, which comes out at −4.48 eV, so neither is given as a value.", "The highest energy at which Rb 4p holds most of the states is −10.57 eV, and the next band begins 1.10 eV above that."]}, "run_times": {"this_property": ["Our DFT code, r²SCAN+rVV10 single point with density of states (14 atoms, 48 k-points, 486-point k-mesh for the density of states): 76 s on 16 vCPUs (Intel Xeon)."]}}